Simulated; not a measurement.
{"material": "amorphous In₉₁Mg₉ oxide", "family": "amorphous oxide semiconductors", "design": {"base": "In", "second": "Mg", "second_percent": 9, "third": null, "third_percent": 0, "fourth": null, "fourth_percent": 0}, "nominal_atomic_percent": {"In": 37.07, "Mg": 3.67, "O": 59.27}, "method": "One cell of this glass, which learned potentials quenched from the melt and DFT then relaxed. One cell's values scatter about the glass's. Springs kept the hot anions from pairing. So fast a quench leaves more disorder than a real glass has, and the composition may really crystallise or unmix. VASP then calculated the cells in r²SCAN+rVV10 at one k-point, without spin. A cell counts as relaxed if no force is over 0.15 eV/Å. A learned potential proposes how the ions follow a strain or a field, and directions in which it slides are pinned. That can leave one cell's modulus a fifth too high. The moduli are Voigt's averages, an upper bound. Neighbours are counted within 1.32 times the cation's usual distance to its three nearest anions, and their means are over the cations. The mean bond length averages each kind of bond's median. The formation energy is from the elements' crystals and molecules, whose runs had their own cutoff and k-meshes, with no correction. The electrons' responses are plain r²SCAN's. ε∞ is from our DFT code, by perturbation theory on a 3×3×3 mesh, with the cells as VASP had relaxed them. The ions' part of κ is VASP's, with Born charges from a finite field at one k-point. The spectrum is VASP's, of independent electrons on a 3×3×3 mesh, with the empty bands raised by HSE06's shift. Tauc's line is fitted where α is 30,000 to 200,000 per cm, and no gap is given where it ends well below the cells' lowest transitions. The index is at 633 nm, from our DFT code's ε∞, with that spectrum's dispersion.", "check_against_measurements": {"summary": "Against measurements on dense films and bulk glasses of oxides and oxynitrides, this method's mean error, and its root-mean-square error in a change, were: density 1% low and 5% (45 cases); Young's modulus 18% low and 21% (29 cases); index 1% high and 3% (34 cases); dielectric constant κ 3% low and 37% (76 cases); Tauc gap 13% low and 23% (31 cases, and 1 with no value). Over amorphous materials of all sorts, they were 1% high and 2% for 50 bond lengths, and 1% high and 13% for 53 coordination numbers. No formation energy or thermal conductivity was compared. Those cases had ε∞ from VASP's finite field at one k-point, so the index and κ with our DFT code's ε∞ haven't been compared with measurements.", "properties": {"density": {"bar": "met", "least_change_taken_as_resolved": "12%"}, "Young's modulus": {"bar": "missed, with an error in a change of 21% (23% among films), against a bar of 11% and 64% for predicting no change", "least_change_taken_as_resolved": "26%"}, "refractive index": {"bar": "missed, with an error in a change of 4.1% among films, against a bar of 3.5% and 19% for predicting no change", "least_change_taken_as_resolved": "7%"}, "dielectric constant κ": {"bar": "missed, with an error in a change of 37% (45% among films), against a bar of 15% and 90% for predicting no change", "least_change_taken_as_resolved": "57%"}, "mean bond length": {"bar": "missed, with an error in a change of 2.7% among films, against a bar of 2% and 22% for predicting no change", "least_change_taken_as_resolved": "4%"}, "mean coordination number": {"bar": "missed, with an error in a change of 13% (15% among films), against a bar of 10% and 69% for predicting no change", "least_change_taken_as_resolved": "17%"}}}, "atoms_in_the_cell": {"In": 36, "Mg": 4, "O": 58}, "density_g_per_cm3": 6.473, "mean_coordination": 5.35, "mean_bond_length_angstrom": 2.127, "formation_energy_ev_per_atom": -1.839, "static_dielectric_constant": 16.016, "refractive_index": 2.167, "electronic_dielectric_constant": 4.384, "hse06_gap_between_levels_at_gamma_ev": 2.193, "failures": ["It gave no elastic constants. They came out unstable, which this method's noise can cause."], "structure_from_the_learned_potential": {"cubic_cell_side_angstrom": 11.014, "positions_angstrom": {"In": [[2.983, 9.058, 8.951], [7.812, 7.772, 1.872], [7.917, 7.94, 9.111], [2.13, 7.714, 2.576], [0.373, 4.968, 1.344], [6.126, 2.153, 6.506], [2.415, 5.966, 9.412], [0.041, 7.544, 7.471], [5.196, 6.658, 0.293], [2.908, 7.559, 5.914], [10.775, 2.622, 6.746], [5.416, 1.802, 3.174], [3.576, 3.46, 1.402], [5.547, 6.258, 7.473], [8.196, 4.917, 6.21], [7.289, 2.22, 0.586], [9.376, 10.771, 10.592], [2.967, 4.376, 6.55], [10.385, 9.69, 2.868], [9.153, 1.746, 3.997], [4.971, 8.718, 2.855], [6.134, 0.287, 8.933], [1.679, 2.456, 3.892], [5.47, 3.945, 9.381], [5.414, 5.637, 3.707], [8.935, 4.837, 9.677], [8.766, 10.565, 7.146], [0.63, 2.787, 9.716], [8.324, 4.757, 2.497], [10.744, 8.019, 10.764], [5.614, 9.368, 6.461], [3.542, 0.998, 10.405], [8.462, 7.847, 5.149], [2.837, 10.595, 3.893], [0.224, 5.47, 4.683], [3.06, 1.159, 7.187]], "Mg": [[0.556, 10.199, 5.84], [5.821, 10.427, 0.75], [0.554, 1.029, 1.187], [7.145, 10.474, 3.943]], "O": [[5.152, 1.884, 0.894], [4.975, 0.244, 6.999], [4.351, 8.061, 7.498], [2.383, 0.043, 8.877], [3.577, 7.465, 10.238], [1.206, 3.756, 5.438], [1.946, 0.684, 5.462], [4.289, 4.745, 10.967], [9.988, 8.934, 6.24], [9.403, 5.111, 0.642], [1.148, 7.845, 9.313], [4.118, 9.114, 4.845], [8.781, 10.908, 3.077], [1.773, 6.075, 7.246], [5.704, 10.767, 2.683], [6.865, 9.453, 8.269], [10.197, 0.721, 6.053], [10.295, 4.628, 3.116], [4.686, 10.335, 10.184], [2.064, 2.048, 0.301], [10.266, 1.646, 10.853], [1.631, 2.647, 7.871], [6.828, 8.304, 3.701], [4.136, 6.794, 2.427], [7.411, 6.959, 6.831], [6.506, 6.338, 9.505], [6.744, 5.941, 1.752], [9.284, 3.298, 5.431], [8.745, 8.486, 0.129], [6.849, 1.438, 4.671], [4.095, 2.699, 6.083], [1.121, 4.698, 10.4], [10.061, 3.588, 8.467], [9.457, 7.83, 3.212], [4.385, 5.914, 5.6], [1.703, 8.941, 6.919], [10.97, 10.074, 0.862], [1.801, 6.703, 4.343], [6.033, 8.51, 0.961], [9.904, 6.214, 6.038], [7.431, 5.454, 4.332], [7.902, 2.712, 2.446], [0.091, 1.43, 3.045], [4.011, 5.008, 8.295], [7.584, 1.225, 7.757], [6.556, 4.159, 7.292], [7.341, 3.591, 10.143], [1.044, 9.448, 3.978], [4.894, 3.782, 3.029], [0.729, 7.038, 1.28], [7.478, 9.762, 5.681], [9.604, 9.673, 8.894], [7.365, 0.3, 10.842], [9.647, 6.743, 9.062], [4.777, 2.023, 9.006], [1.9, 4.046, 2.444], [3.287, 1.453, 3.054], [3.124, 9.475, 2.119]]}}, "structure_relaxed_by_dft": {"cubic_cell_side_angstrom": 10.979, "positions_angstrom": {"In": [[2.979, 9.034, 8.919], [7.791, 7.749, 1.865], [7.884, 7.909, 9.072], [2.124, 7.701, 2.558], [0.361, 4.938, 1.35], [6.107, 2.147, 6.48], [2.409, 5.947, 9.396], [0.046, 7.53, 7.453], [5.179, 6.635, 0.3], [2.897, 7.544, 5.892], [10.748, 2.617, 6.722], [5.448, 1.822, 3.142], [3.567, 3.442, 1.42], [5.527, 6.22, 7.452], [8.18, 4.892, 6.213], [7.342, 2.197, 0.563], [9.339, 10.708, 10.567], [2.954, 4.365, 6.525], [10.357, 9.645, 2.863], [9.124, 1.721, 4.004], [4.951, 8.701, 2.832], [6.108, 0.291, 8.903], [1.682, 2.451, 3.891], [5.426, 3.914, 9.375], [5.407, 5.649, 3.701], [8.866, 4.839, 9.64], [8.747, 10.533, 7.12], [0.603, 2.785, 9.695], [8.291, 4.734, 2.501], [10.713, 7.98, 10.728], [5.606, 9.323, 6.434], [3.508, 0.991, 10.388], [8.441, 7.8, 5.136], [2.84, 10.585, 3.866], [0.22, 5.463, 4.667], [3.055, 1.161, 7.173]], "Mg": [[0.568, 10.174, 5.815], [5.793, 10.409, 0.743], [0.52, 1.029, 1.189], [7.123, 10.436, 3.93]], "O": [[5.162, 1.89, 0.867], [4.961, 0.233, 6.963], [4.344, 8.026, 7.476], [2.356, 0.047, 8.854], [3.582, 7.449, 10.204], [1.197, 3.752, 5.428], [1.94, 0.702, 5.437], [4.252, 4.731, 10.941], [9.972, 8.907, 6.203], [9.358, 5.073, 0.64], [1.155, 7.814, 9.29], [4.105, 9.089, 4.819], [8.745, 10.86, 3.027], [1.758, 6.062, 7.21], [5.687, 10.74, 2.676], [6.847, 9.432, 8.248], [10.159, 0.723, 6.004], [10.255, 4.591, 3.117], [4.659, 10.296, 10.146], [2.02, 2.042, 0.309], [10.17, 1.655, 10.836], [1.62, 2.639, 7.86], [6.786, 8.245, 3.7], [4.118, 6.775, 2.407], [7.389, 6.948, 6.837], [6.503, 6.29, 9.487], [6.724, 5.918, 1.74], [9.249, 3.286, 5.42], [8.716, 8.472, 0.124], [6.853, 1.423, 4.662], [4.083, 2.695, 6.045], [1.114, 4.682, 10.38], [10.015, 3.594, 8.434], [9.434, 7.783, 3.204], [4.375, 5.898, 5.582], [1.714, 8.936, 6.905], [10.95, 10.038, 0.858], [1.798, 6.689, 4.321], [6.022, 8.491, 0.95], [9.868, 6.198, 6.03], [7.423, 5.453, 4.338], [7.86, 2.688, 2.454], [0.086, 1.425, 3.044], [3.985, 4.981, 8.274], [7.566, 1.227, 7.733], [6.528, 4.143, 7.272], [7.309, 3.559, 10.084], [1.06, 9.42, 3.961], [4.9, 3.792, 3.028], [0.717, 7.004, 1.281], [7.468, 9.722, 5.657], [9.609, 9.643, 8.85], [7.339, 0.281, 10.794], [9.619, 6.723, 9.034], [4.717, 2.007, 8.957], [1.896, 4.043, 2.455], [3.305, 1.476, 3.031], [3.114, 9.466, 2.087]]}}, "run_times": ["r²SCAN response to a field in our DFT code, 4 runs (98 to 103 atoms): 27 to 35 s each on one H100."]}